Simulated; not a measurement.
{"formula": "IrAl2", "space_group": "Pnma", "property": "optical response and colour of a metal", "method": {"name": "r²SCAN", "program": "our DFT code", "known_error": "In our tests on 21 metals, its reflectance near 633 nm missed the measured one by 4 percentage points in the median, but by 19 to 28 in copper, TiN and AuAl₂, and in an earlier test by 38 in VN."}, "notes": ["The spectrum is that of independent particles, without local fields or spin–orbit coupling. The free electrons' damping isn't calculated, but taken as 0.1 eV. The transitions between bands are smeared by 0.1 eV, and their lifetimes, which would smooth peaks and dips, are left out.", "A reflectance is a flat surface's at normal incidence, and the colour is that of its mirror reflection in daylight. They and ε are means over polarisations. The film is free-standing and has that mean ε, and the sunlight is AM1.5G. The sphere is far smaller than the wavelength, and a value for a range is a mean over photon energy. The dip is the lowest clear local minimum from 390 to 750 nm, and its place is only rough.", "The lowest plasmon is taken as the first energy at which ε₁ rises through zero with an ε₂ under 2, or under 5 if that zero is sharp. The strongest peak of energy loss can lie far higher. Over 8 eV ε₁ often grazes zero, so the plasmon can be many eV wide, and another zero could have counted. Its energy hasn't been tested against measurement."], "structure": {"cell": {"a": 5.657, "b": 3.881, "c": 8.061}, "sites": [["Ir", "4c", 0.2487, 0.25, 0.1632], ["Al", "4c", 0.3477, 0.25, 0.4699], ["Al", "4c", 0.4398, 0.25, 0.8499]], "relaxed_in": "r²SCAN", "starting_structure": "a calculated one from the Open Quantum Materials Database"}, "values": {"unscreened_plasma_energy_of_free_electrons_eV": 4.85, "least_unscreened_plasma_energy_over_polarisations_eV": 3.4, "polarisation_of_plasmon_and_onset": "along b", "lowest_plasmon_eV": 20.6, "interband_onset_eV": null, "reflectance_percent": {"450 nm": 39, "550 nm": 43, "633 nm": 44, "650 nm": 43}, "permittivity_at_633_nm": {"ε1": 7.8, "ε2": 10}, "dip_in_reflectance": {"wavelength_nm": 460, "reflectance_percent": 39}, "interband_ε2": {"0.5 eV": 16, "0.75 eV": 11, "1 eV": 11, "1.25 eV": 11, "1.5 eV": 8.9, "2 eV": 10, "3 eV": 13, "5 eV": 14}, "colour_CIELAB": {"L*": 71, "a*": 1, "b*": 4, "C*": 4}, "sunlight_absorbed_by_an_opaque_piece_percent": 52, "daylight_through_a_10_nm_film_percent": 37, "width_of_hyperbolic_range_eV": 0.03, "absorption_of_a_small_sphere_in_water_um2_per_um3": {"400 to 700 nm": 13, "700 to 1350 nm": 6.6}, "mean_interband_ε2_from_800_to_2500_nm": 11}, "ground_state": {"method": "r²SCAN", "program": "our DFT code", "energy_above_hull_meV_per_atom": 38, "magnetic_order": "none"}, "repeats": [{"of": "a metal's optical spectrum", "report": ["Where the record gives no value, any figure that this repeat has for it isn't a value either.", "Optical spectrum by independent particles, in VASP with r²SCAN, on the structure that r²SCAN relaxed in our DFT code, without local fields or spin–orbit coupling. It takes from our DFT code what the highest bands add to ε₁. The free electrons' damping isn't calculated, but taken as 0.1 eV. VASP smears the transitions by 0.25 eV, against 0.1 in our DFT code, so more of the lowest ones' absorption can show at 0.5 eV.", "The free electrons' plasma energy is 4.75 eV (3.3 along a, 6.7 along b and 3.5 along c). The plasmon is given for light polarised along b, where the crystal conducts best. That polarisation's ε₁ first rises through zero at 2.45 eV, but with an ε₂ of 8.2 that is too damped to count as a plasmon. The lowest zero that is sharp, or has little loss, is the plasmon at 20.47 eV.", "The transitions between bands give a mean ε₂ of 17 at 0.5 eV, 11 at 1 eV, 10 at 2 eV, 12 at 3 eV and 13 at 5 eV. Up to 8 eV, it has a peak of 14 at 4.3 eV. For light polarised along b, their ε₂ is already over 1 at 0.3 eV, the lowest energy that is looked at, so no onset is given. A clear window, in which it stays under 1 just above the plasmon, is looked for only where the plasmon lies under 5 eV.", "At 633 nm (1.96 eV) the mean ε is 7.8 + 10i, which carries no surface plasmon at this wavelength, so that the quality −ε₁/ε₂ counts as 0, and a flat surface reflects 43%, as a mean over polarisations. By axis, ε is 16 + 15i along a, −3.8 + 11i along b and 12 + 5.0i along c. By axis it reflects 45% along a, 52% along b and 32% along c, a contrast of 20 points.", "It reflects 39% at 450 nm, 42% at 550 nm and 43% at 650 nm, with a dip to 39% at 463 nm. In daylight that is a lightness L* of 71, with a* = 1 (red is positive and green negative) and b* = 3 (yellow is positive and blue negative), for a chroma of 3.", "An opaque piece absorbs 53% of sunlight (AM1.5G), and a free film 10 nm thick, with its ε averaged over directions, would pass 37% of daylight.", "A sphere of it in water, far smaller than the wavelength, has a cross-section for absorption, in μm² for each μm³, of 13 from 400 to 700 nm and 6.4 from 700 to 1350 nm, as means over photon energy. It has no strong, clear peak between 0.5 and 5 eV, but rises to 35 by 5 eV. The sphere's plasmon needs ε₁ near −3.5 and a small ε₂.", "From 800 to 2500 nm the transitions between bands give a mean ε₂ of 11. Within that range their ε₂ is 17 at 0.5 eV, 12 at 0.75 eV, 11 at 1 eV, 11 at 1.25 eV and 9.4 at 1.5 eV.", "From 1.06 eV to 1.22 eV it is hyperbolic: ε₁ is negative for one polarisation and positive for another, and in both larger in size than ε₂. The loss matters least at 1.17 eV, where ε is 11 + 9.6i along a, −19 + 17i along b and 3.6 + 9.8i along c. Its lower end is set by the positive ε₁, and just beyond it ε is 8.9 + 9.1i along a. Its upper end is set by the negative ε₁, and just beyond it ε is −17 + 17i along b.", "These values are from the mean of the spectra on several k-meshes, whose plasma energies are 4.7, 4.8 and 4.8 eV."]}], "notes_on_the_results": {"notes": ["The free electrons' plasma energy is 4.85 eV (3.4 along a, 6.8 along b and 3.6 along c). The plasmon is given for light polarised along b, where the crystal conducts best. That polarisation's ε₁ first rises through zero at 2.49 eV, but with an ε₂ of 8.0 that is too damped to count as a plasmon. The lowest zero that is sharp, or has little loss, is the plasmon at 20.60 eV.", "Up to 8 eV, the mean ε₂ of the transitions between bands has a local peak of 15 at 4.2 eV. For light polarised along b, the ε₂ of the transitions between bands is already over 1 at 0.3 eV, the lowest energy that is looked at, so no onset is given. A clear window, in which it stays under 1 just above the plasmon, is looked for only where the plasmon lies under 5 eV.", "At 633 nm, by axis, ε is 16 + 15i along a, −4.3 + 11i along b and 12 + 4.5i along c. Depending on the polarisation, it reflects 45% along a, 54% along b and 32% along c, a contrast of 21 points by the unrounded values.", "The absorption of a small sphere of it in water has no strong, clear peak between 0.5 and 5 eV, but rises to 34 μm² per μm³ by 5 eV. The sphere's plasmon needs ε₁ near −3.5 and a small ε₂.", "From 0.77 eV to 2.49 eV, ε₁ is negative for one polarisation and positive for another, and that is the widest of several such stretches. But to count as hyperbolic it has to be larger in size than ε₂ in both, and no such range is 0.05 eV wide. Within that stretch it comes nearest at 1.22 eV, where ε is 9.5 + 9.1i along a, −18 + 17i along b and 3.8 + 11i along c.", "The remaining notes are on the crystal's structure and ground state.", "The crystal lies 38 meV per atom above another structure of this formula, one built by analogy with a form of IrGa₂, in space group Cmcm."]}, "run_times": {"this_property": ["Our DFT code, r²SCAN single point with independent-particle optics (12 atoms, 320 k-points, 160-point k-mesh for the optics, 123 bands, k·p interpolation between the k-points): 1.8 min on 4 vCPUs (AMD EPYC)."]}}